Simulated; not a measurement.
{"title": "The residual resistivity of Ru (hcp) with S on sites of Ru, 6.2 for each 100 of all its sites", "composition, at.%": {"Ru": 93.8, "S": 6.2}, "the perfect crystal": "Ru (hcp), P6_3/mmc (194)", "series": ["The residual resistivity of Ru (hcp) with S on sites of Ru", "The residual resistivity of Ru (hcp) with defects, about 6 for each 100 of all the crystal's sites", "The residual resistivity of metals with S on sites of the host, about 6 for each 100 of all the crystal's sites"], "method": "The Kubo–Greenwood formula, summed by our own script on the levels and velocities of plane-wave PAW DFT in VASP 6.6.1, in r²SCAN, PBEsol and LDA, all on structures that PBEsol relaxed at 400 eV on 2×2×2 k-points. Each method has one self-consistent run on each cell, on 8 other inequivalent k-points, at 400 eV, with a Gaussian smearing of 0.1 eV and the PBE PAW datasets S and Ru. The runs have no spin, and no moments were tried. A periodic cell conducts perfectly by itself, so each one's conductivity, as a mean over directions, was summed with an added scattering rate η of 0.1 to 0.5 eV (a Lorentzian's half width), and fitted to 1/(ρ + aη) + cη. The result is the cells' mean ρ, and the extrapolation is our own. The atoms are at rest, so it leaves out phonons, as well as grain boundaries, surfaces, spin–orbit coupling and localisation beyond the cell.", "structures found by": "Three supercells of different shapes each had 192 Ru sites. In each, 12 random Ru atoms were replaced by S. Each cell was shaken and relaxed on the learned potential PET-MAD, and PBEsol then relaxed its atoms and its cell. The disorder is frozen in, and wasn't annealed. We didn't calculate whether the crystal would hold so much, or would hold it in this form, so a real film may instead have other defects, clusters or a second phase.", "our tests": "We compared about 680 of our results with about 3 defects for each 100 sites, in PBEsol, with the dilute limit by another method and program, which they needn't match exactly. In hosts with ample carriers, about 530 defects with no spin gave a median of 0.99 times that limit, with four fifths between 0.78 and 1.22 times, and all between 0.3 and 2.5. Another 70 weak scatterers, whose limit is under 5 µΩ·cm, gave 0.8 to 2.3 times, and 34 that were run with spin 0.2 to 1.9. In semimetals and other hosts with few carriers, 46 gave 0.1 to 3.3 times. That leaves out the cases that we call unresolved and ten whose guests lay in another place, and no larger amount was compared. The functionals share these errors, so their spread is no bound on them.", "lab check": "This method narrowly passed its lab check on crystals. r²SCAN (or PBEsol, for three with moments) was off by a factor of 1.32 on average, where our limit for passing is 1.35, against the measured residual resistivities of 21 crystals with 2 to 26% of vacancies or solutes. It gave 0.6 to 1.3 times the measured value, but 3.5 times for one nitride whose perfect crystal is unstable. It put in the right order all ten pairs that differ only in amount, and whose measured values differ by over 20%. None had interstitials or exchanged atoms, and none was of NiAl, TiN, Ru, Mo, Rh or Ir.", "results": {"r²SCAN": {"the residual resistivity, in µΩ·cm": 49.2, "the same from each cell alone, µΩ·cm": [48.0, 50.5, 49.0], "the same from η of 0.2 to 0.6 eV, µΩ·cm": 49.8, "the same for the perfect crystal, which should give zero, µΩ·cm": 0.3, "states at the Fermi level, per eV and atom": 0.82, "the perfect crystal's states there": 0.83}, "PBEsol": {"the residual resistivity, in µΩ·cm": 49.0, "the same from each cell alone, µΩ·cm": [48.0, 50.4, 48.5], "the same from η of 0.2 to 0.6 eV, µΩ·cm": 49.6, "the same for the perfect crystal, which should give zero, µΩ·cm": 0.3, "states at the Fermi level, per eV and atom": 0.86, "the perfect crystal's states there": 0.85}, "LDA": {"the residual resistivity, in µΩ·cm": 48.5, "the same from each cell alone, µΩ·cm": [47.5, 49.9, 48.1], "the same from η of 0.2 to 0.6 eV, µΩ·cm": 49.1, "the same for the perfect crystal, which should give zero, µΩ·cm": 0.3, "states at the Fermi level, per eV and atom": 0.86, "the perfect crystal's states there": 0.86}}, "the methods' range, as % of their mean": 1, "the resistivity over the number of defects for each 100 of all the sites, µΩ·cm": {"r²SCAN": 7.9, "PBEsol": 7.8, "LDA": 7.8}, "each element's rough share of the states at the Fermi level within the atoms' spheres, in r²SCAN, %": {"Ru": 99, "S": 1}, "the relaxed cells, in PBEsol": {"density, g/cm³": 12.1, "the perfect crystal's density, g/cm³": 12.7, "swelling over the perfect crystal with as many sites, % by volume (unsure by 0.5 points or more)": 0.6, "the largest principal strain of any cell against the perfect crystal, at equal volumes, % (unsure by up to 2 points)": 0.2, "rms move of the atoms from their sites, Å": 0.13, "shortest and typical distance from an atom of the first element to the nearest of the second, Å": {"S–S": [3.13, 3.65], "S–Ru": [2.27, 2.35], "Ru–Ru": [2.54, 2.6]}}, "the first cell": {"vectors, Å": [[5.381, -9.333, -8.486], [10.766, -0.004, 8.494], [-5.365, -9.315, 8.475]], "atoms, Å": [["S", 0.41, -12.26, 5.43], ["S", 5.51, -12.8, 1.11], ["S", 5.31, -10.48, -1.06], ["S", 3.71, -9.87, 9.39], ["S", 4.83, -6.22, -1.13], ["S", 9.48, -10.48, 1.16], ["S", 9.36, -8.18, -1.07], ["S", 2.84, -14.98, -1.02], ["S", 6.34, -4.02, 3.21], ["S", 1.05, -8.76, -1.34], ["S", 10.74, -5.84, 7.65], ["S", -1.16, -4.08, 3.59], ["Ru", 1.36, -14.77, 1.06], ["Ru", 2.71, -15.54, 3.16], ["Ru", 0.03, -12.44, 1.09], ["Ru", 1.34, -13.21, 3.19], ["Ru", 1.4, -13.19, 7.45], ["Ru", -1.38, -10.08, 5.28], ["Ru", -0.01, -10.86, 7.41], ["Ru", -2.67, -7.82, 5.26], ["Ru", -1.33, -8.57, 7.43], ["Ru", 2.7, -17.11, 1.09], ["Ru", 4.06, -17.89, 3.2], ["Ru", 4.06, -14.76, 5.29], ["Ru", 5.39, -15.5, 7.41], ["Ru", 2.65, -12.4, 1.08], ["Ru", 4.06, -13.2, 3.17], ["Ru", 2.77, -12.43, 5.28], ["Ru", 4.07, -13.19, 7.44], ["Ru", 1.35, -10.07, 1.09], ["Ru", 2.7, -10.87, 3.17], ["Ru", 1.38, -10.07, 5.3], ["Ru", 2.7, -10.91, 7.42], ["Ru", 1.32, -10.11, 9.56], ["Ru", 2.75, -10.86, 11.63], ["Ru", 0.02, -7.79, 1.1], ["Ru", 1.36, -8.54, 3.18], ["Ru", 0.01, -7.79, 5.31], ["Ru", 1.37, -8.55, 7.41], ["Ru", 0.0, -7.78, 9.54], ["Ru", 1.37, -8.55, 11.68], ["Ru", -1.37, -5.51, 5.4], ["Ru", 0.09, -6.24, 7.43], ["Ru", 4.04, -14.8, 1.04], ["Ru", 5.39, -15.55, 3.19], ["Ru", 2.72, -12.44, -3.2], ["Ru", 4.1, -13.05, -1.03], ["Ru", 6.75, -14.77, 5.3], ["Ru", 8.11, -15.54, 7.41], ["Ru", 6.75, -13.22, 3.19], ["Ru", 5.41, -12.43, 5.29], ["Ru", 6.76, -13.22, 7.41], ["Ru", 5.44, -12.45, 9.54], ["Ru", 6.74, -13.22, 11.65], ["Ru", 4.03, -10.1, -3.2], ["Ru", 4.01, -10.05, 1.09], ["Ru", 5.39, -10.87, 3.2], ["Ru", 4.06, -10.1, 5.32], ["Ru", 5.41, -10.89, 7.41], ["Ru", 5.42, -10.89, 11.68], ["Ru", 2.69, -7.76, -3.21], ["Ru", 4.12, -8.48, -1.07], ["Ru", 2.71, -7.79, 1.11], ["Ru", 4.06, -8.54, 3.21], ["Ru", 2.71, -7.78, 5.29], ["Ru", 4.07, -8.54, 7.42], ["Ru", 2.69, -7.74, 9.55], ["Ru", 4.06, -8.58, 11.67], ["Ru", 8.1, -17.11, 5.29], ["Ru", 9.42, -17.88, 7.41], ["Ru", 1.33, -5.43, 1.1], ["Ru", 2.7, -6.23, 3.18], ["Ru", 1.35, -5.46, 5.29], ["Ru", 2.68, -6.21, 7.42], ["Ru", 6.77, -14.81, 1.07], ["Ru", 8.09, -15.55, 3.19], ["Ru", -0.02, -3.09, 1.05], ["Ru", 1.36, -3.88, 3.18], ["Ru", 5.43, -12.42, -3.17], ["Ru", 6.79, -13.25, -1.09], ["Ru", 9.44, -14.76, 9.54], ["Ru", 0.01, -15.53, 3.18], ["Ru", 8.1, -12.44, 5.3], ["Ru", 9.45, -13.22, 7.41], ["Ru", 8.1, -12.44, 9.54], ["Ru", -1.34, -13.21, 3.15], ["Ru", 6.68, -10.13, 1.04], ["Ru", 8.07, -10.88, 3.17], ["Ru", 6.74, -10.11, 5.29], ["Ru", 8.1, -10.88, 7.42], ["Ru", 6.77, -10.12, 9.56], ["Ru", 8.1, -10.9, 11.67], ["Ru", 6.74, -10.1, 13.78], ["Ru", -2.68, -10.89, 7.4], ["Ru", 5.41, -7.78, -3.23], ["Ru", 6.77, -8.57, -1.06], ["Ru", 5.41, -7.77, 1.1], ["Ru", 6.75, -8.56, 3.19], ["Ru", 5.41, -7.78, 5.29], ["Ru", 6.75, -8.56, 7.42], ["Ru", 5.44, -7.75, 9.56], ["Ru", 6.76, -8.55, 11.65], ["Ru", 5.41, -7.77, 13.79], ["Ru", -4.02, -8.55, 7.41], ["Ru", 4.0, -5.48, -3.2], ["Ru", 4.05, -5.45, 1.04], ["Ru", 5.39, -6.24, 3.17], ["Ru", 4.05, -5.46, 5.31], ["Ru", 5.43, -6.23, 7.41], ["Ru", 4.05, -5.46, 9.53], ["Ru", 5.4, -6.23, 11.67], ["Ru", 9.43, -14.78, 5.3], ["Ru", 10.74, -15.57, 7.43], ["Ru", -2.7, -12.44, 5.27], ["Ru", 4.0, -3.84, -1.05], ["Ru", 2.68, -3.11, 1.06], ["Ru", 3.97, -3.91, 3.19], ["Ru", 2.7, -3.12, 5.31], ["Ru", 4.07, -3.9, 7.41], ["Ru", 8.12, -12.46, 1.06], ["Ru", 9.46, -13.24, 3.18], ["Ru", 1.35, -0.78, 1.06], ["Ru", 2.69, -1.56, 3.18], ["Ru", 6.76, -10.14, -3.17], ["Ru", 8.12, -10.9, -1.05], ["Ru", 0.03, -17.1, 1.05], ["Ru", 6.72, -8.58, -5.31], ["Ru", 10.78, -12.45, 5.3], ["Ru", 1.35, -13.19, -1.07], ["Ru", 10.78, -10.9, 3.16], ["Ru", 9.43, -10.12, 5.26], ["Ru", 10.77, -10.91, 7.43], ["Ru", 9.42, -10.12, 9.56], ["Ru", 0.01, -10.89, 3.18], ["Ru", 8.07, -7.75, -3.19], ["Ru", 8.04, -7.75, 1.08], ["Ru", 9.41, -8.54, 3.17], ["Ru", 8.1, -7.79, 5.3], ["Ru", 9.4, -8.58, 7.41], ["Ru", 8.1, -7.79, 9.53], ["Ru", -1.33, -8.54, 3.17], ["Ru", 1.38, -14.83, 5.28], ["Ru", 8.07, -6.18, -1.06], ["Ru", 6.8, -5.42, 1.1], ["Ru", 8.13, -6.25, 3.2], ["Ru", 6.75, -5.44, 5.3], ["Ru", 8.05, -6.24, 7.42], ["Ru", 6.75, -5.46, 9.55], ["Ru", 8.06, -6.25, 11.69], ["Ru", 12.11, -14.79, 5.28], ["Ru", 5.39, -3.12, 1.04], ["Ru", 5.39, -3.12, 5.28], ["Ru", 6.74, -3.88, 7.39], ["Ru", 10.78, -12.51, 1.05], ["Ru", 12.12, -13.24, 3.16], ["Ru", -1.34, -10.1, 9.55], ["Ru", 5.37, -1.51, 3.18], ["Ru", 9.43, -10.12, -3.19], ["Ru", 10.78, -10.93, -1.07], ["Ru", 12.12, -10.14, 5.27], ["Ru", 2.68, -10.86, -1.05], ["Ru", 10.79, -7.77, 1.04], ["Ru", 12.13, -8.59, 3.16], ["Ru", 10.75, -7.79, 5.22], ["Ru", 9.44, -5.45, 1.08], ["Ru", 10.77, -6.23, 3.18], ["Ru", 9.44, -5.45, 5.28], ["Ru", 9.4, -5.42, 9.53], ["Ru", 0.0, -6.24, 3.19], ["Ru", 2.73, -12.48, 9.56], ["Ru", 9.48, -3.89, 3.18], ["Ru", 8.1, -3.1, 5.29], ["Ru", 9.41, -3.85, 7.42], ["Ru", 8.08, -3.1, 9.53], ["Ru", 6.74, -0.8, 5.29], ["Ru", 8.09, -1.57, 7.41], ["Ru", 12.15, -10.1, 1.03], ["Ru", 13.46, -10.87, 3.16], ["Ru", 5.4, -17.12, 5.3], ["Ru", 12.17, -8.58, -1.07], ["Ru", 13.47, -7.77, 1.07], ["Ru", 4.04, -8.55, -5.32], ["Ru", 6.73, -14.77, 9.54], ["Ru", 13.44, -6.23, 3.18], ["Ru", 12.1, -5.47, 5.28], ["Ru", 2.57, -6.23, -1.05], ["Ru", 10.79, -3.11, 5.3], ["Ru", 1.34, -3.86, -1.06], ["Ru", 4.06, -10.11, 13.76], ["Ru", 10.78, -1.52, 7.44], ["Ru", 14.78, -10.12, 1.06], ["Ru", 5.39, -10.84, -5.3]]}, "run_times": ["relaxations with the learned potential PET-MAD, and not DFT, 4 runs (192 atoms): 36 to 63 s each on 4 vCPUs (AMD EPYC).", "PBEsol relaxation, in VASP, 5 runs (192 atoms): 1,060 to 5,999 s each on 32 vCPUs (AMD EPYC, Intel Xeon).", "r²SCAN single point with optical matrix elements, in VASP, 6 runs (192 atoms): 1,785 to 4,245 s each on 32 vCPUs (AMD EPYC, Intel Xeon).", "PBEsol single point with optical matrix elements, in VASP, 6 runs (192 atoms): 1,512 to 2,925 s each on 32 vCPUs (AMD EPYC).", "LDA single point with optical matrix elements, in VASP, 6 runs (192 atoms): 1,671 to 3,692 s each on 32 vCPUs (AMD EPYC, Intel Xeon)."]}